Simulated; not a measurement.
{"formula": "MnFe3Co4", "space_group": "P4/mmm", "property": "magnetic moments under pressure", "method": {"name": "r²SCAN, from cells of slightly less and more volume with the shape and atoms relaxed, at 0 K", "program": "dft", "known_error": "In our tests of r²SCAN on three strongly magnetic metals, the net moment's fall with pressure was within 12% of the measured one in two of them, but three times too small in YFe₂, and in 29 crystals whose d ln m/d ln V was 1 or more, another meta-GGA found no magnetic order in half, and typically differed by a factor of two in the rest."}, "notes": ["The remaining notes are on the crystal's structure and ground state.", "r²SCAN can give a metal moments that are too large, or that the real one lacks, and can choose the wrong order."], "structure": {"cell": {"a": 4.022, "c": 5.69}, "sites": [["Mn", "1a", 0, 0, 0], ["Fe", "1b", 0, 0, 0.5], ["Fe", "1c", 0.5, 0.5, 0], ["Fe", "1d", 0.5, 0.5, 0.5], ["Co", "4i", 0, 0.5, 0.2547]], "relaxed_in": "r²SCAN", "starting_structure": "a calculated one from the Alexandria database"}, "values": {"log_moment_slope_with_log_volume": 0.3, "hydrostatic_bulk_modulus_GPa": 202}, "ground_state": {"method": "r²SCAN", "program": "dft", "energy_above_hull_meV_per_atom": 0, "magnetic_order": "ferromagnetic"}, "notes_on_the_results": {"notes": ["With 2% less and more volume (steps of 0.02 in ln V), and the shape and atoms relaxed, in the same magnetic order, the pressure changes by +4.23 and −3.85 GPa, which is a bulk modulus of 202 GPa. Each 1% of volume changes a by 0.33% and c by 0.33%.", "The integral of the spin density's size, which is 2.65 μB per atom, changes by −0.59% when squeezed and by +0.59% when stretched, so d ln m/d ln V is 0.30. The net moment changes by −0.032 and +0.030 μB per formula unit."]}, "run_times": {"this_property": ["r²SCAN relaxation in a fixed cell, 5 runs (8 atoms, 864 k-points, spin-polarised): from 12 s (1 step) to 18 s (3 steps) on 16 vCPUs (AMD EPYC), summing to 80 s."]}}